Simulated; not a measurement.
{"formula": "RbK2PdF5", "space_group": "P4/mbm", "property": "Seebeck coefficient against doping and temperature", "of": {"carriers": "electrons"}, "method": {"name": "Boltzmann equation at a constant relaxation time, on HSE06's bands with spin–orbit coupling, as our own script fitted them to its levels and r²SCAN's", "program": "The DFT code and BoltzTraP2 26.3.1", "known_error": "In our only tests with gaps over 1 eV in r²SCAN, on three oxides and TiCoSb, whose gaps reach 2.2 eV, it fell short of all 14 measured coefficients, typically by a third."}, "notes": ["BoltzTraP2 interpolated the bands from 24 k-points that symmetry leaves distinct, and misses further points near the edges by about 2 meV.", "Each mass is that of one parabolic band with as many electrons and the same conductivity or Seebeck coefficient.", "While one sign of carrier conducts, the coefficient depends on how the relaxation time changes with energy, and not on its length. The second set of values has scattering in proportion to the density of states, which in doped crystals missed measurements by more, nearly always falling short, and sometimes had the wrong sign.", "Doping only moves the Fermi level in the static crystal's bands, which is crude at 10²¹ per cm³. Phonon drag and polarons are left out, and whether the crystal can be so doped or so heated isn't calculated.", "The remaining notes are on the crystal's structure and ground state.", "In our tests on compounds of Rh, Ir, Pd, Pt or Au with oxygen or a halogen, the gap in r²SCAN was typically 30 to 50% narrower than HSE06's, which may itself be too wide."], "caution": "Some of these results are doubtful; see the notes after them.", "values": {"net_doping_per_cm3": [1e+18, 1e+19, 1e+20, 1e+21], "seebeck_coefficient_microvolt_per_K": {"300 K": [-810, -612, -413, -208], "600 K": [-813, -614, -416, -211], "900 K": [-813, -615, -416, -211]}, "seebeck_coefficient_with_scattering_by_density_of_states_microvolt_per_K": {"300 K": [-815, -617, -418, -214], "600 K": [-816, -617, -418, -213], "900 K": [-815, -617, -418, -213]}, "seebeck_coefficient_by_axis_microvolt_per_K": {"a": {"300 K": [-764, -565, -366, -161], "600 K": [-788, -590, -391, -186], "900 K": [-797, -599, -400, -195]}, "c": {"300 K": [-812, -614, -415, -210], "600 K": [-814, -615, -416, -212], "900 K": [-814, -615, -416, -212]}}, "conductivity_over_relaxation_time_1e18_per_ohm_m_s": {"300 K": [0.001, 0.01, 0.1, 0.98], "600 K": [0.0006, 0.006, 0.06, 0.56], "900 K": [0.00042, 0.0041, 0.041, 0.38]}, "conductivity_over_relaxation_time_by_axis_1e18_per_ohm_m_s": {"a": {"300 K": [7.4e-05, 0.00074, 0.0073, 0.062], "600 K": [3.2e-05, 0.00032, 0.0032, 0.028], "900 K": [2e-05, 0.0002, 0.002, 0.018]}, "c": {"300 K": [0.003, 0.03, 0.3, 2.8], "600 K": [0.0017, 0.017, 0.17, 1.6], "900 K": [0.0012, 0.012, 0.12, 1.1]}}, "fermi_level_above_the_conduction_band_bottom_eV": {"300 K": [-0.21, -0.15, -0.09, -0.03], "600 K": [-0.45, -0.33, -0.21, -0.09], "900 K": [-0.69, -0.52, -0.34, -0.15]}, "conductivity_mass_in_electron_masses": {"300 K": [27, 27, 27, 29], "600 K": [47, 47, 47, 50], "900 K": [68, 68, 68, 73]}, "seebeck_mass_in_electron_masses": {"300 K": [12, 12, 11, 10], "600 K": [5.9, 5.9, 5.9, 5.3], "900 K": [4.0, 4.0, 3.9, 3.5]}, "highest_power_factor_over_relaxation_time_1e10_W_per_m_K2_s": {"300 K": 4.2, "600 K": 2.5, "900 K": 1.7}, "doping_at_that_power_factor_per_cm3": {"300 K": 1e+21, "600 K": 1e+21, "900 K": 1e+21}, "seebeck_coefficient_at_that_power_factor_microvolt_per_K": {"300 K": -208, "600 K": -211, "900 K": -211}, "gap_of_these_bands_eV": 4.62}, "structure": {"cell": {"a": 7.154, "c": 6.215}, "sites": [["Rb", "2a", 0, 0, 0], ["K", "4h", 0.1725, 0.6725, 0.5], ["Pd", "2d", 0, 0.5, 0], ["F", "2b", 0, 0, 0.5], ["F", "8k", 0.363, 0.863, 0.2224]], "relaxed_in": "r²SCAN", "starting_structure": "a calculated one from the Materials Project"}, "ground_state": {"method": "r²SCAN", "program": "dft", "energy_above_hull_meV_per_atom": 0, "magnetic_order": "none"}, "notes_on_the_results": {"notes": ["The electrons are so heavy that they may hop rather than move in bands, which the calculation assumes.", "The bands are r²SCAN's, corrected by a fit to HSE06's own levels at 29 k-points. Near the edges the fit misses a point that is left out of it by about 5 meV, on average.", "The bands have a gap of 4.62 eV, against a gap of 2.68 eV in r²SCAN with spin–orbit coupling.", "Within 0.3 eV of their bottom, the conduction bands have minima at R (one valley, shared by 2 bands). Valleys with a barrier of under 15 meV between them count as one.", "The values without an axis are for grains of all orientations side by side. It can conduct under 5% as well in the plane of a and b as it does at best, so the coefficient there is of little use.", "The highest power factor is sought among the dopings of 10¹⁷ to 10²¹ per cm³ that give the coefficient the carriers' own sign, and leave the Fermi level within 0.5 eV of the gap. At 300, 600 and 900 K it is still rising at one of those limits."]}, "run_times": {"this_property": ["r²SCAN+SOC single point with band energies, 4 runs (18 atoms, 36 k-points): from 14 s (bands at 6 k-points) to 25 s (bands at 32 k-points) on 16 vCPUs (AMD EPYC), summing to 72 s.", "Gaussian-process model of a hybrid's correction to the bands, 3 runs: 2 s each on 4 vCPUs (AMD EPYC), summing to 6 s.", "HSE06+SOC single point with band energies, 4 runs (18 atoms, 3×3×3 k-mesh, light settings): from 59 s (bands at 5 k-points) to 67 s (bands at 6 k-points) on 32 vCPUs (AMD EPYC), summing to 4.2 min.", "BoltzTraP2, band interpolation and Boltzmann transport (18 atoms, 16 bands, 24 irreducible k-points): 6 s on 4 vCPUs (AMD EPYC).", "BoltzTraP2, band interpolation and search for valleys (18 atoms, 16 bands, 24 irreducible k-points): 3 s on 4 vCPUs (AMD EPYC).", "Together these used 2.6 vCPU-hours."]}}